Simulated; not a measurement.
{"formula": "Ti4NbIr3", "space_group": "Pmmm", "property": "Mössbauer parameters", "of": {"nucleus": "193Ir"}, "method": {"name": "r²SCAN", "program": "dft", "known_error": "These runs use's own PAW data, which differ from the ground state's."}, "notes": ["Spin–orbit coupling is left out, which can move the gradients at and beside Ir. In our tests it moved some heavy elements' by next to nothing, and Bi's in Bi₂Se₃ by over half."], "values": {"sites": {"Ir1": {"isomer_shift_mm_per_s": 1.3, "quadrupole_splitting_mm_per_s": 1.32, "Vzz_1e21_V_per_m2": 8.42, "asymmetry": 0.32, "Vzz_axis": "along a"}, "Ir2": {"isomer_shift_mm_per_s": 1.42, "quadrupole_splitting_mm_per_s": 2.92, "Vzz_1e21_V_per_m2": 18.9, "asymmetry": 0.05, "Vzz_axis": "along a"}}, "mean_isomer_shift_mm_per_s": 1.38}, "structure": {"cell": {"a": 3.142, "b": 4.394, "c": 8.837}, "sites": [["Ti", "1a", 0, 0, 0], ["Ti", "1c", 0, 0, 0.5], ["Ti", "2r", 0, 0.5, 0.2521], ["Nb", "1f", 0.5, 0.5, 0], ["Ir", "1h", 0.5, 0.5, 0.5], ["Ir", "2s", 0.5, 0, 0.2585]], "relaxed_in": "r²SCAN", "starting_structure": "a calculated one from the Alexandria database"}, "ground_state": {"method": "r²SCAN", "program": "dft", "energy_above_hull_meV_per_atom": 20, "magnetic_order": "none"}, "notes_on_the_results": {"notes": ["The parameters are for atoms at rest. Velocities are for the γ ray of 73 keV. The splitting has the sign of eQVzz, for the ground level's tabulated quadrupole moment Q of +751 mb (Stone, IAEA, INDC(NDS)-0833, 2021). A site's number counts its element's sites in the structure's order.", "By Löwdin's projections in the DFT code, Ir1's d orbitals hold 8.00 electrons, and dxy + dx²−y² − (dxz + dyz)/2 − dz² is −0.05, with z along the axis of Vzz; Ir2's d orbitals hold 7.98 electrons, and dxy + dx²−y² − (dxz + dyz)/2 − dz² is +0.01, with z along the axis of Vzz. These counts move charge from anions to cations, so they compare only between sites with like neighbours, and to about 0.03 electron. A positive imbalance makes Vzz more positive, but uneven p orbitals, which aren't counted, often outweigh it.", "The isomer shift is against Ir metal, from the density at the nucleus by a straight line that is fitted to the measured shifts of 7 sites. So few sites make the known error itself unsure, and five of them are complex ions, which we calculated in salts of our own choice."]}, "run_times": {"this_property": ["r²SCAN single point with electric field gradients (8 atoms, 3,276 k-points): 1.7 min on 4 vCPUs (Intel Xeon).", "r²SCAN single point with electric field gradients on a coarser k-mesh as a check (8 atoms, 1,400 k-points): 38 s on 4 vCPUs (Intel Xeon).", "r²SCAN single point (8 atoms, 704 k-points): 38 s on 4 vCPUs (AMD EPYC).", "Together these used 12 vCPU-minutes."]}}